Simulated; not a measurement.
{"material": "amorphous As₁₀Se₉₀", "family": "selector and phase-change alloys", "design": {"base": "Se", "second": "As", "second_percent": 10, "third": null, "third_percent": 0, "fourth": null, "fourth_percent": 0}, "nominal_atomic_percent": {"As": 10.0, "Se": 90.0}, "method": "One cell of this glass, which learned potentials quenched from the melt and DFT then relaxed. One cell's values scatter about the glass's. The melts were cooled under a load, which was chosen to bring six trial glasses near their measured densities. So fast a quench leaves more disorder than a real glass has, and the composition may really crystallise or unmix. VASP then calculated the cells in r²SCAN+rVV10 at one k-point, without spin. A cell counts as relaxed if no force is over 0.15 eV/Å. A learned potential proposes how the ions follow a strain or a field, and directions in which it slides are pinned. That can leave one cell's modulus a fifth too high. The moduli are Voigt's averages, an upper bound. Neighbours are counted within 0.4 Å of the sum of their covalent radii but not across four-membered rings, and their means are over the atoms. The mean bond length averages each kind of bond's median. The formation energy is from the elements' crystals and molecules, whose runs had their own cutoff and k-meshes, with no correction. The electrons' responses are plain r²SCAN's. The spectrum is of independent electrons on a finer mesh, with the empty bands raised by HSE06's shift. Tauc's line is fitted where α is 100,000 to 400,000 per cm. The index is at 1550 nm, from that spectrum alone. The index leaves out the defects' absorption, below the Tauc gap or under 0.25 eV in r²SCAN. A nearly gapless cell's index can be a fifth from the others'.", "check_against_measurements": {"summary": "Against measurements on chalcogenide films and glasses, this method's mean error, and its root-mean-square error in a change, were: density 3% low and 4% (32 cases, and 1 with no value); Young's modulus 14% low and 20% (32 cases); index 7% high and 11% (18 cases); dielectric constant κ 4% high and 24% (8 cases, and 2 with no value); Tauc gap 22% low and 29% (27 cases). Over amorphous materials of all sorts, they were 1% high and 2% for 50 bond lengths, and 1% high and 13% for 53 coordination numbers. Between like materials the Tauc gap did no better than predicting no change. There were too few cases to judge dielectric constant κ. No formation energy or thermal conductivity was compared.", "properties": {"density": {"bar": "met", "least_change_taken_as_resolved": "10%"}, "Young's modulus": {"bar": "missed, with an error in a change of 20%, against a bar of 13% and 44% for predicting no change", "least_change_taken_as_resolved": "22%"}, "refractive index": {"bar": "missed, with an error in a change of 11%, against a bar of 3.5% and 22% for predicting no change", "least_change_taken_as_resolved": "13%"}, "mean bond length": {"bar": "missed, with an error in a change of 2.7% among films, against a bar of 2% and 22% for predicting no change", "least_change_taken_as_resolved": "4%"}, "mean coordination number": {"bar": "missed, with an error in a change of 13% (15% among films), against a bar of 10% and 69% for predicting no change", "least_change_taken_as_resolved": "17%"}}, "failed": {"Tauc gap, between like materials": "an error in a change of 29%, against a bar of 9% and 24% for predicting no change"}}, "atoms_in_the_cell": {"As": 10, "Se": 90}, "density_g_per_cm3": 4.155, "youngs_modulus_gpa": 11.105, "mean_coordination": 2.1, "mean_bond_length_angstrom": 2.375, "formation_energy_ev_per_atom": 0.061, "bulk_modulus_gpa": 8.479, "shear_modulus_gpa": 4.332, "failures": [], "structure_from_the_learned_potential": {"cubic_cell_side_angstrom": 14.463, "positions_angstrom": {"As": [[3.926, 1.119, 7.527], [2.902, 11.8, 10.606], [2.492, 2.331, 1.281], [8.313, 4.795, 8.769], [10.053, 13.282, 1.573], [0.088, 9.268, 7.707], [6.171, 2.512, 9.575], [13.959, 8.426, 13.87], [5.399, 11.059, 14.45], [4.937, 4.197, 13.964]], "Se": [[2.069, 14.444, 1.713], [1.038, 6.539, 5.714], [13.327, 3.124, 5.068], [4.364, 4.86, 11.711], [6.264, 13.723, 1.635], [12.085, 7.612, 12.571], [5.727, 0.598, 3.518], [1.526, 3.475, 12.49], [2.904, 9.034, 1.198], [6.216, 9.936, 8.248], [4.099, 1.94, 13.997], [10.687, 6.167, 0.591], [2.731, 5.83, 1.264], [12.895, 13.77, 11.156], [8.432, 7.41, 3.408], [10.05, 9.118, 3.749], [5.457, 9.773, 3.857], [6.005, 4.136, 6.326], [5.987, 7.761, 14.087], [5.175, 9.465, 12.671], [11.831, 4.57, 13.854], [5.623, 13.456, 5.173], [6.749, 8.073, 4.863], [12.611, 0.588, 2.442], [7.85, 10.783, 6.745], [0.5, 2.404, 14.335], [10.877, 5.271, 6.259], [13.718, 9.986, 3.128], [3.096, 11.301, 0.682], [8.696, 8.372, 11.481], [14.433, 10.466, 12.715], [5.239, 13.083, 13.141], [11.851, 6.241, 2.79], [12.021, 11.679, 6.172], [9.557, 12.635, 3.806], [8.21, 10.567, 10.813], [0.708, 10.88, 4.687], [4.303, 2.645, 5.685], [9.426, 13.512, 12.454], [4.342, 5.742, 3.094], [7.265, 3.632, 13.861], [0.412, 5.404, 11.852], [6.373, 6.224, 8.97], [0.611, 2.02, 8.016], [6.545, 1.496, 11.749], [7.86, 3.608, 4.904], [0.064, 13.06, 9.632], [14.177, 11.916, 1.697], [8.239, 0.268, 0.918], [7.603, 4.691, 1.53], [3.993, 9.895, 7.493], [13.035, 1.68, 6.887], [9.36, 6.6, 7.535], [10.209, 11.838, 11.014], [6.094, 6.476, 11.27], [10.984, 2.245, 2.158], [2.055, 14.043, 10.464], [3.079, 11.938, 8.183], [12.055, 8.615, 10.45], [9.294, 4.982, 10.981], [3.288, 8.9, 3.518], [8.778, 12.667, 7.833], [5.658, 3.869, 2.639], [13.626, 4.857, 2.476], [2.181, 14.214, 4.105], [3.585, 12.407, 4.51], [8.316, 8.179, 13.793], [3.786, 2.686, 9.396], [6.101, 0.478, 8.294], [10.629, 9.706, 1.577], [12.476, 2.904, 11.003], [12.663, 10.709, 8.205], [13.503, 7.632, 6.276], [9.762, 3.218, 6.217], [8.868, 1.066, 11.285], [9.058, 11.248, 0.756], [11.398, 4.59, 9.896], [8.463, 0.131, 6.488], [14.398, 1.809, 3.468], [10.716, 2.544, 14.322], [0.789, 6.656, 2.234], [13.944, 12.778, 5.462], [13.036, 11.699, 14.177], [11.674, 0.869, 9.944], [5.213, 12.34, 10.912], [1.42, 7.274, 12.91], [14.345, 8.242, 9.859], [10.288, 0.083, 4.973], [0.378, 4.26, 8.705], [1.954, 5.67, 7.708]]}}, "structure_relaxed_by_dft": {"cubic_cell_side_angstrom": 14.644, "positions_angstrom": {"As": [[3.897, 1.242, 7.507], [2.843, 11.921, 10.584], [2.628, 2.373, 1.38], [8.705, 4.728, 9.139], [10.176, 13.482, 1.632], [14.378, 9.513, 7.88], [6.301, 2.331, 9.579], [14.164, 8.712, 14.069], [5.505, 11.143, 14.514], [5.085, 4.217, 14.107]], "Se": [[2.025, 0.038, 1.737], [0.508, 6.684, 5.896], [13.658, 3.202, 5.288], [4.52, 4.847, 11.826], [6.399, 13.892, 1.581], [12.285, 7.794, 12.833], [5.791, 0.542, 3.482], [1.491, 3.645, 12.755], [2.987, 9.111, 1.13], [6.25, 9.916, 8.156], [4.174, 1.971, 14.213], [10.99, 6.438, 0.812], [2.827, 5.783, 1.185], [12.984, 13.955, 11.241], [8.37, 7.587, 3.033], [10.112, 9.145, 3.557], [5.455, 9.922, 3.846], [6.287, 4.1, 6.436], [6.199, 7.847, 14.251], [5.262, 9.452, 12.823], [12.013, 4.743, 14.307], [5.649, 13.551, 5.104], [6.811, 8.173, 4.661], [12.741, 0.693, 2.667], [7.854, 10.903, 6.723], [0.595, 2.569, 0.007], [11.046, 5.137, 6.354], [14.106, 10.077, 2.923], [3.188, 11.359, 0.564], [8.837, 8.511, 11.592], [14.556, 10.754, 12.88], [5.362, 13.135, 13.125], [12.262, 6.456, 2.998], [11.973, 11.429, 6.104], [9.614, 12.768, 3.833], [8.231, 10.671, 10.887], [0.627, 10.917, 4.72], [4.519, 2.75, 5.688], [9.415, 13.665, 12.605], [4.469, 5.821, 2.978], [7.396, 3.601, 14.005], [0.329, 5.603, 12.244], [6.727, 6.153, 9.156], [0.684, 2.169, 8.316], [6.521, 1.408, 11.835], [8.082, 3.492, 4.972], [14.6, 13.299, 9.662], [14.49, 12.136, 1.701], [8.36, 0.298, 0.918], [7.722, 4.722, 1.467], [4.006, 10.002, 7.457], [13.333, 1.784, 7.133], [9.556, 6.443, 7.675], [10.16, 12.037, 11.075], [6.274, 6.429, 11.43], [11.098, 2.34, 2.431], [2.02, 14.185, 10.43], [3.135, 12.058, 8.167], [12.315, 8.749, 10.684], [9.674, 5.189, 11.329], [3.333, 8.997, 3.482], [8.714, 12.777, 7.885], [5.849, 3.95, 2.707], [13.855, 4.902, 2.589], [2.146, 14.386, 4.112], [3.535, 12.564, 4.472], [8.523, 8.35, 13.92], [3.949, 2.831, 9.371], [5.947, 0.302, 8.308], [10.831, 9.946, 1.489], [12.757, 2.986, 11.311], [12.422, 10.882, 8.347], [13.243, 7.654, 6.823], [9.931, 3.076, 6.356], [8.868, 1.039, 11.495], [9.23, 11.47, 0.688], [11.772, 4.777, 10.259], [8.377, 0.048, 6.499], [14.602, 1.877, 3.6], [10.818, 2.751, 0.148], [0.898, 6.618, 2.163], [13.816, 12.675, 5.474], [13.233, 11.977, 14.416], [11.852, 1.04, 10.178], [5.196, 12.34, 10.932], [1.428, 7.55, 13.018], [14.626, 8.635, 10.099], [10.297, 14.63, 5.115], [0.519, 4.414, 9.006], [1.818, 5.822, 7.675]]}}, "run_times": ["melt and quench on a learned NEP in LAMMPS, and an anneal on PET-MAD-S 1.6, 6 runs (100 atoms): 1,064 to 1,419 s each on 4 vCPUs (AMD EPYC, Intel Xeon).", "r²SCAN+rVV10 relaxation in VASP, 6 runs (100 atoms): 663 to 2,083 s each on 16 vCPUs (AMD EPYC, Intel Xeon).", "r²SCAN response to a field in VASP, 4 runs (100 atoms): 1,435 to 2,652 s each on 16 vCPUs (AMD EPYC).", "r²SCAN+rVV10 force constants in VASP, 4 runs (100 atoms): 408 to 876 s each on 16 vCPUs (AMD EPYC, Intel Xeon).", "r²SCAN+rVV10 elastic constants in VASP, 6 runs (100 atoms): 804 to 1,569 s each on 16 vCPUs (AMD EPYC, Intel Xeon).", "HSE06 levels in VASP, 4 runs (100 atoms): 183 to 246 s each on 16 vCPUs (AMD EPYC, Intel Xeon).", "r²SCAN optical spectrum in VASP, 4 runs (100 atoms): 616 to 872 s each on 16 vCPUs (AMD EPYC)."]}